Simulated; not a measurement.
{"film": "organosilicate glass (SiCOH) with one methyl group to each Si", "guest": "Cd", "charge": "0", "method": "Plane-wave PAW DFT in our DFT code, at Γ, in fixed periodic cells with one added atom of the guest. Many starts were proposed by a learned potential, and r²SCAN found every structure here, with a cutoff of 330 eV, coarse grids and a held total spin. Energies are single points at those structures, with a free spin and the program's search for lower electronic states, in r²SCAN, r²SCAN+rVV10 and PBEsol at 570 eV, and in HSE06 and DD-PBE0 at 510 eV. (The cutoffs are smooth, and the program's warnings quote their upper ends, 10% higher.) Another method may prefer another site, spin or path than r²SCAN's. DD-PBE0 is PBE0 with 1/ε∞ of exact exchange, here 0.47. A full shell with a wide gap was tested for a magnetic state only in r²SCAN. There is no spin–orbit coupling, and no thermal or zero-point term. A cell's highest filled and lowest empty Kohn–Sham levels are given where they lie at the guest, shifted for its images, which can put them outside the gap.", "cells": "The film is modelled by 5 periodic cells, with no surface, which were chosen from 12 for a low energy and a wide gap. Each was built from chosen groups, with no dangling bond, by Wooten, Winer and Weaire's bond switching on our own rough springs, at a chosen 1.3 g/cm³, so its chemistry is assumed, and a deposited film has more defects. The learned potential PET-MAD-S 1.6 then relaxed each, with or without a brief anneal, and kept whichever of 70 or more local disturbances lowered it, and r²SCAN+rVV10 relaxed it to zero stress. This record uses 3 of them.", "check_against_measurements": "This film and charge haven't been checked. In the method's main check, which it missed, singly charged ions' barriers in SiO₂ and As₂Se₃ were about a quarter too low. Six looser comparisons were from 56% too low to 31% too high, and four disputed or doubtful measurements were missed by factors of 2 to 9.", "known_errors": "Cells' barriers scatter by a median 21% of their mean. A missed chain leaves a barrier too high, and a missed site too low. Searched twice as hard from another seed, 11 barriers under 2.8 eV moved by a mean of 7% (37% at worst). Higher ones are usually too high: 11 moved by a mean of 12% (39% at worst), mostly downwards. The RPA, at r²SCAN's structures, differed from 113 full shells' barriers by a mean of 4%, and VASP's r²SCAN from 14 barriers by 1%. In cells four times as large, 9 barriers at charge +1 moved by a mean of 1.4%, and 3 other saddles weren't found again. Real films have rarer and deeper traps, and other defects, than a few small cells do.", "film_alone": {"atoms_in_a_cell": {"Si": 22, "C": 22, "O": 33, "H": 66}, "density_g_per_cm3": 1.5, "r²SCAN_permittivity_at_Γ_as_a_median_of_three_cells": {"static": 3.07, "optical": 2.14}, "gap_at_Γ_eV": {"r²SCAN": 6.06, "r²SCAN+rVV10": 5.91, "PBEsol": 5.47, "HSE06": 6.88, "DD-PBE0": 9.55}}, "definitions": "A cell's barrier is the highest top on the lowest chain of hops found that takes the guest from its lowest site to a site at least 10 Å away, and counts from the lowest site. The search, in r²SCAN, pulled the guest from the low sites in many directions, ran elastic bands between some of them, converged the saddles that mattered, and relaxed to both sides of each. The other methods were run only at the first site and r²SCAN's one or two highest tops, so they can miss their own highest. It's that atom's own barrier, with no field and no other defect. The charge is the whole cell's, and the barrier has no correction for its images. The film's strain energy is that of its atoms as they stand, with the guest taken away, over the untouched film. Its lasting change compares the last site with the first, each emptied and relaxed. Two of the film's atoms count as bonded up to 0.33 Å over their covalent radii's sum, unless both are Si, Ge, B or P and they share two or more N, O or C neighbours. A bond is listed as broken or made only if their distance also changes by over 0.5 Å, and a metal's contacts with metals, Si or Ge aren't listed.", "this_charge's_mean_energy_over_the_stablest_at_mid-gap_eV": {"r²SCAN": 0.0, "HSE06": 0.0}, "mean_barrier_eV": {"r²SCAN": 0.75, "r²SCAN+rVV10": 0.73, "PBEsol": 0.66, "HSE06": 0.86, "DD-PBE0": 0.78}, "methods_spread_percent_of_r²SCAN's": 27, "methods_agree_on_the_cells'_order": true, "rates": {"about": "log₁₀ of the rate a second of such a move, from each method's mean barrier, with an assumed prefactor of 10¹³ a second, no field, and the film and the charge unchanged. An error of 0.2 eV is 1.5 powers of ten at 400 °C.", "100 °C": {"r²SCAN": 2.9, "r²SCAN+rVV10": 3.1, "PBEsol": 4.1, "HSE06": 1.4, "DD-PBE0": 2.5, "r²SCAN's_slowest_and_fastest_cells": [-1.7, 6.9]}, "400 °C": {"r²SCAN": 7.4, "r²SCAN+rVV10": 7.5, "PBEsol": 8.1, "HSE06": 6.6, "DD-PBE0": 7.2, "r²SCAN's_slowest_and_fastest_cells": [4.9, 9.6]}}, "by_cell": {"cell 1": {"search": "65 pulls and 2 bands met 39 sites and 4 converged saddles, in 2,862 force calls, until nothing was left to try.", "barrier_eV": {"r²SCAN": 0.45, "r²SCAN+rVV10": 0.45, "PBEsol": 0.39, "HSE06": 0.5, "DD-PBE0": 0.48}, "r²SCAN": {"lowest_site": {"film's_bonds_changed": "none", "neighbours_Å": "none (the nearest is H at 2.83)", "guest's_Bader_charge_e": 0.12, "cell's_moment_μB": 0, "highest_filled_level": {"over_the_film's_valence_edge_eV": 2.15, "share_on_the_guest": 0.65}, "film's_strain_energy_eV": 0.03, "atoms_within_3.6_Å_of_the_guest_xyz": "H -1.35 1.67 1.85; H -2.74 0.48 -0.58; H -0.06 -1.95 2.18; H -1.61 -2.21 -1.32; O 2.54 -1.36 -1.37; H -1.05 1.44 -2.68; O 2.75 1.24 -1.33; H 0.61 0.67 3.23; O 3.02 1.05 1.28; H 0.59 2.08 -2.69; O 1.73 3.10 0.19"}, "highest_top": {"distance_from_the_lowest_site_Å": 4.1, "film's_bonds_changed_since_then": "none", "neighbours_Å": "none (the nearest is H at 2.46)", "guest's_Bader_charge_e": 0.12, "cell's_moment_μB": 0, "highest_filled_level": {"over_the_film's_valence_edge_eV": 2.3, "share_on_the_guest": 0.62}, "film's_strain_energy_eV": 0.23, "atoms_within_3.6_Å_of_the_guest_xyz": "H 1.89 -1.42 0.69; O -2.68 1.18 -0.21; O -0.94 1.87 -2.08; H 2.03 0.49 -2.10; H 0.54 -0.66 2.90; H -0.23 -2.09 2.20; H 0.82 -2.82 -1.11; O -2.57 -0.11 2.06; H 0.59 3.27 0.47; H -0.97 2.46 2.10; C -0.22 -1.43 3.07; H 0.97 -0.32 -3.25; C 1.50 0.60 -3.05; C 2.88 -1.88 0.63; H -3.25 -1.29 -0.38; Si -3.01 1.30 1.39; Si -2.47 2.07 -1.56"}, "hops": [{"top_eV": 0.45, "neighbours_at_the_top_Å": "none (the nearest is H at 2.46)", "next_site_eV": 0.18, "neighbours_there_Å": "none (the nearest is H at 2.91)", "guest_moves_Å": 6.2, "film's_largest_move_Å": 1.1, "lesser_sites_passed": 2}, {"top_eV": 0.29, "top_is": "a site with next to no barrier beside it", "neighbours_at_the_top_Å": "none (the nearest is H at 2.61)", "next_site_eV": 0.14, "neighbours_there_Å": "none (the nearest is H at 2.92)", "guest_moves_Å": 3.9, "film's_largest_move_Å": 1.0, "lesser_sites_passed": 1}], "film's_bonds_changed_at_the_end": "none", "lasting_change_in_the_film_eV": 0.0}}, "cell 2": {"search": "93 pulls and 2 bands met 49 sites and 11 converged saddles, in 6,535 force calls, of which the last 4,289 gained little or nothing.", "barrier_eV": {"r²SCAN": 1.09, "r²SCAN+rVV10": 1.07, "PBEsol": 0.95, "HSE06": 1.17, "DD-PBE0": 1.07}, "r²SCAN": {"lowest_site": {"film's_bonds_changed": "none", "neighbours_Å": "none (the nearest is H at 2.79)", "guest's_Bader_charge_e": 0.1, "cell's_moment_μB": 0, "highest_filled_level": {"over_the_film's_valence_edge_eV": 1.76, "share_on_the_guest": 0.68}, "film's_strain_energy_eV": 0.1, "atoms_within_3.6_Å_of_the_guest_xyz": "H -0.36 -1.60 -2.26; H 2.00 -1.23 1.66; H -0.95 2.82 -0.52; H 0.55 2.96 0.40; H -2.91 -0.98 -0.07; H 1.47 -2.65 -0.94; H 3.12 -0.93 -0.69; C -0.06 3.44 -0.37; O 0.14 0.72 3.42; H 2.95 1.90 0.25"}, "highest_top": {"distance_from_the_lowest_site_Å": 8.5, "film's_bonds_changed_since_then": "none", "neighbours_Å": "none (the nearest is H at 2.67)", "guest's_Bader_charge_e": 0.13, "cell's_moment_μB": 0, "highest_filled_level": {"over_the_film's_valence_edge_eV": 2.6, "share_on_the_guest": 0.59}, "film's_strain_energy_eV": 0.82, "atoms_within_3.6_Å_of_the_guest_xyz": "H -0.77 2.15 1.40; H 0.52 2.62 0.28; H 1.69 0.49 -2.19; H 1.84 -1.64 1.40; O -0.81 -2.77 -0.37; H -2.74 0.99 0.13; O -1.54 -1.71 1.88; H -0.72 -0.65 -2.87; H 2.50 -0.96 -1.60; C -0.23 2.99 0.97; H 1.95 -2.62 -0.05; H -2.34 -0.80 -2.18; C 2.66 0.03 -2.02; C -1.57 -1.32 -2.76; H 0.52 2.54 -2.40; C 2.20 -2.60 1.01"}, "hops": [{"top_eV": 0.57, "neighbours_at_the_top_Å": "none (the nearest is H at 2.51)", "next_site_eV": 0.19, "neighbours_there_Å": "none (the nearest is H at 2.64)", "guest_moves_Å": 6.2, "film's_largest_move_Å": 1.8}, {"top_eV": 0.3, "neighbours_at_the_top_Å": "none (the nearest is H at 2.63)", "next_site_eV": 0.19, "neighbours_there_Å": "none (the nearest is H at 2.63)", "guest_moves_Å": 0.0, "film's_largest_move_Å": 1.9, "lesser_sites_passed": 1}, {"top_eV": 1.09, "neighbours_at_the_top_Å": "none (the nearest is H at 2.67)", "next_site_eV": 0.39, "neighbours_there_Å": "none (the nearest is H at 2.73)", "guest_moves_Å": 5.7, "film's_largest_move_Å": 2.1, "lesser_sites_passed": 3}], "film's_bonds_changed_at_the_end": "none", "lasting_change_in_the_film_eV": 0.0}}, "cell 3": {"search": "82 pulls and 5 bands met 24 sites and 7 converged saddles, in 4,496 force calls, of which the last 3,609 gained little or nothing.", "barrier_eV": {"r²SCAN": 0.72, "r²SCAN+rVV10": 0.68, "PBEsol": 0.64, "HSE06": 0.89, "DD-PBE0": 0.81}, "r²SCAN": {"lowest_site": {"film's_bonds_changed": "none", "neighbours_Å": "none (the nearest is H at 2.98)", "guest's_Bader_charge_e": 0.1, "cell's_moment_μB": 0, "highest_filled_level": {"over_the_film's_valence_edge_eV": 1.53, "share_on_the_guest": 0.68}, "film's_strain_energy_eV": 0.02, "atoms_within_3.6_Å_of_the_guest_xyz": "H 0.31 2.67 1.28; H -2.68 -1.23 0.63; H 1.71 -2.12 1.35; H 1.91 -1.12 -2.15; H -0.34 2.42 -2.02; H -0.64 0.64 3.11; H 3.14 0.79 0.96; O -2.54 0.18 -2.29; H 0.88 -3.34 0.37"}, "highest_top": {"distance_from_the_lowest_site_Å": 4.0, "film's_bonds_changed_since_then": "none", "neighbours_Å": "none (the nearest is H at 2.73)", "guest's_Bader_charge_e": 0.1, "cell's_moment_μB": 0, "highest_filled_level": {"over_the_film's_valence_edge_eV": 2.03, "share_on_the_guest": 0.67}, "film's_strain_energy_eV": 0.57, "atoms_within_3.6_Å_of_the_guest_xyz": "H 0.48 -1.35 -2.32; H -0.57 -0.97 2.69; H 1.15 -0.62 2.65; H -1.34 1.29 2.43; O -1.51 2.66 -0.42; H 3.10 0.22 0.48; H 1.50 -0.03 -2.84; C 0.68 -0.67 -3.15; O -1.11 1.55 -2.70; C 0.29 -0.71 3.31; H -2.93 1.00 1.74; H -1.33 -2.81 -1.77"}, "hops": [{"top_eV": 0.72, "neighbours_at_the_top_Å": "none (the nearest is H at 2.73)", "next_site_eV": 0.09, "neighbours_there_Å": "none (the nearest is H at 2.84)", "guest_moves_Å": 6.9, "film's_largest_move_Å": 0.5}, {"top_eV": 0.7, "neighbours_at_the_top_Å": "none (the nearest is H at 2.69)", "next_site_eV": 0.49, "neighbours_there_Å": "none (the nearest is H at 2.90)", "guest_moves_Å": 5.3, "film's_largest_move_Å": 3.5}], "film's_bonds_changed_at_the_end": "none", "lasting_change_in_the_film_eV": 0.0}}}, "run_times": ["further relaxations at one charge, in r²SCAN at the searches' cutoff, in our DFT code, 3 runs (144 atoms): 48 to 70 s each on one H100.", "a stretch of the search for hops, in r²SCAN at the searches' cutoff, in our DFT code, 3 runs (144 atoms): 282 to 595 s each on one H100.", "single points in r²SCAN, with the search for lower states, in our DFT code, 6 runs (143 to 144 atoms): 107 to 424 s each on 8 vCPUs (AMD EPYC 9755).", "single points in r²SCAN, then r²SCAN+rVV10, then PBEsol, with the search for lower states, in our DFT code, 8 runs (144 atoms): 89 to 202 s each on 8 vCPUs (AMD EPYC 9755).", "single points in HSE06, then DD-PBE0, with the search for lower states, in our DFT code, 8 runs (144 atoms): 15 to 27 s each on one H100.", "relaxations of the film with the guest taken out, in r²SCAN at the searches' cutoff, in our DFT code, 3 runs (143 atoms): 293 to 411 s each on 4 vCPUs (AMD EPYC 9755)."]}